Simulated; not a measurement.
{"material": "Ag(111) on Si₃N₄(0001) (α-silicon nitride structure)", "family": "metal films on covalent crystals", "design": {"metal": "Ag(111)", "substrate": "alpha-Si3N4(0001)"}, "interface": "Ag(111) on Si₃N₄(0001) (α-silicon nitride structure)", "metal_structure": "fcc", "model": "A clean film on a clean face, at 0 K. It is strained to a common cell with at least six of its atoms to a layer, and never to a smaller one or a multiple of that, even where the two lattices match, so it usually meets the face at many different sites. The work of adhesion is the work to part them, or twice the metal's surface energy if that is less. The contact angle follows from it by the Young–Dupré equation.", "method": "r²SCAN+rVV10 with PAW at 450 eV, in the DFT code. The learned potential PET-MAD searched for the face's reconstruction and the film's placing, and DFT relaxed the lowest that it found, with the ceramic's lower half held and the film's outer layers rigid. There is no dipole correction. Each material's crystal and surface energy, and an insulator's band edges, were calculated once beforehand, and aren't among this design's timed runs.", "check_against_measurements": {"summary": "This method failed its check. The work of adhesion was compared with published wetting, mostly read at second hand. Nearly all is of liquid drops, whose works were divided by 0.78, the median ratio of the liquids' measured tensions to the calculated surface energies. On 27 pairs, changes were 0.65 J/m² off, where 0.45 was allowed and predicting none gives 0.61, and the values were 0.7 J/m² too high on average, perhaps because the measured faces were oxidised. Changes of metal on one crystal were 0.44 off, against 0.70, and changes of crystal 0.92, against 0.36. The angle was not scored, and the height and the barrier are unchecked. Only six of the listed crystals were compared, and no film of Sb, Bi or a compound.", "properties": {}}, "work_of_adhesion_J_per_m2": 0.97, "work_to_part_J_per_m2": 0.97, "work_to_part_before_sides_relax_J_per_m2": 2.21, "work_to_part_by_PET_MAD_J_per_m2": 0.56, "given_back_as_sides_relax_J_per_m2": {"film": 0.07, "ceramic": 1.17}, "contact_angle_degrees": 103, "metal_surface_energy_J_per_m2": 1.24, "ceramic_surface_energy_mean_of_both_faces_J_per_m2": 2.71, "first_layer_above_highest_ceramic_atom_angstrom": 1.89, "first_layer_to_nearest_ceramic_atom": {"Ag–N": {"least_angstrom": 2.28, "mean_angstrom": 2.59, "film_atoms": 7, "film_atoms_near_the_least": 5, "near_means_within_angstrom": 0.35}, "Ag–Si": {"least_angstrom": 2.48, "mean_angstrom": 2.93, "film_atoms": 7, "film_atoms_near_the_least": 2, "near_means_within_angstrom": 0.35}}, "in_the_top_angstrom_of_a_cell_of_the_bare_face": "4 N and 3 Si", "area_angstrom2": 51.9, "film_principal_strains": [0.0154, 0.0154], "angle_as_laid_between_film_shortest_in_plane_bond_and_face_shortest_repeat_degrees": 19.1, "k_mesh": [4, 4, 1], "electron_barrier_with_HSE06_edges_eV": 4.11, "ceramic_HSE06_gap_on_its_mesh_eV": 6.14, "barrier_range_over_the_middle_atoms_eV": 0.43, "barrier_definition": "The bulk's HSE06 conduction edge, lined up on the electrostatic potential at the slab's middle atoms, less the slab's r²SCAN+rVV10 Fermi level. The range is the span of those atoms' line-ups. That span is between single sites of a thin, relaxed slab, and isn't the mean's error. In 173 test designs the innermost atoms alone moved the mean by at most about 0.25 eV.", "bulk_HSE06_and_r2SCAN_edges_seconds_on_16_CPUs": 224, "crystals": ["Si₃N₄ is indexed in P31c, with a = 7.742 Å, c = 5.614 Å, as DFT relaxed it. It started from the Materials Project's entry mp-2245, which PET-MAD relaxed first."], "structure_relaxed_by_PET_MAD": {"cell_angstrom": [[-3.871, 6.705, 0.0], [-7.742, 0.0, 0.0], [0.0, 0.0, 30.321]], "elements": ["N", "N", "N", "Si", "Si", "Si", "N", "N", "Si", "Si", "Si", "N", "N", "N", "N", "N", "N", "Si", "Si", "Si", "N", "N", "Si", "Si", "Si", "N", "N", "N", "N", "N", "N", "Si", "Si", "Si", "N", "N", "Si", "Si", "Si", "N", "N", "N", "N", "N", "N", "Si", "Si", "Si", "N", "N", "Si", "Si", "Si", "N", "N", "N", "Ag", "Ag", "Ag", "Ag", "Ag", "Ag", "Ag", "Ag", "Ag", "Ag", "Ag", "Ag", "Ag", "Ag", "Ag", "Ag", "Ag", "Ag", "Ag", "Ag", "Ag", "Ag", "Ag", "Ag", "Ag", "Ag", "Ag", "Ag"], "positions_angstrom": [[-5.569, 2.568, 6.002], [-2.764, 0.285, 5.84], [-2.72, 3.748, 5.825], [-1.308, 0.948, 6.092], [-4.232, 3.606, 6.315], [-6.131, 0.968, 6.135], [-7.563, 0.58, 5.5], [-7.802, 4.51, 6.773], [-9.345, 3.77, 7.065], [-7.491, 6.225, 7.026], [-6.5, 3.534, 7.199], [-5.12, 4.563, 7.389], [-8.894, 2.123, 7.353], [-5.298, 0.027, 7.271], [-6.613, 2.628, 8.675], [-9.908, 4.387, 8.635], [-6.737, 6.373, 8.647], [-8.056, 1.694, 8.775], [-9.969, 6.11, 8.722], [-5.188, 5.599, 8.76], [-11.6, 6.704, 8.706], [-3.873, 2.236, 9.574], [-3.649, 0.549, 9.915], [-2.522, 3.27, 9.915], [-5.442, 2.886, 9.915], [-1.242, 2.114, 10.137], [-5.29, 0.019, 10.137], [-5.081, 4.572, 10.137], [-6.074, 2.299, 11.39], [-2.863, 0.311, 11.461], [-2.725, 4.079, 11.472], [-1.343, 1.134, 11.588], [-4.198, 4.999, 11.585], [-6.131, 0.575, 11.547], [-0.025, 0.004, 11.599], [-7.754, 4.462, 12.382], [-9.32, 3.844, 12.772], [-7.539, 6.143, 12.738], [-6.422, 3.411, 12.655], [-5.125, 4.538, 12.957], [-9.015, 2.13, 12.991], [-9.186, 6.673, 12.914], [-6.569, 2.399, 14.034], [-9.82, 4.531, 14.338], [-6.732, 6.321, 14.291], [-8.088, 1.637, 14.401], [-10.002, 6.262, 14.414], [-5.246, 5.39, 14.493], [-3.958, 6.607, 14.56], [-3.591, 2.296, 15.138], [-3.56, 0.596, 15.535], [-2.295, 3.349, 15.593], [-5.298, 2.534, 15.188], [-0.994, 2.273, 15.828], [-5.328, 0.618, 15.569], [-5.39, 4.195, 15.739], [-9.044, 7.155, 17.88], [-6.805, 5.268, 17.473], [-8.439, 10.124, 17.845], [-6.254, 7.991, 17.772], [-11.758, 6.229, 17.718], [-13.526, 11.049, 17.861], [-11.284, 9.141, 17.715], [-9.624, 8.827, 20.079], [-7.393, 6.853, 20.112], [-5.194, 5.003, 20.106], [-6.838, 9.706, 20.14], [-12.347, 7.85, 20.101], [-10.175, 5.926, 20.157], [-11.786, 10.736, 20.07], [-10.163, 10.4, 22.468], [-7.951, 8.485, 22.468], [-5.739, 6.569, 22.468], [-3.527, 4.653, 22.468], [-12.928, 9.442, 22.468], [-10.716, 7.527, 22.468], [-8.504, 5.611, 22.468], [-9.057, 7.208, 24.821], [-6.845, 5.292, 24.821], [-8.504, 10.081, 24.821], [-6.292, 8.165, 24.821], [-11.822, 6.25, 24.821], [-13.481, 11.039, 24.821], [-11.269, 9.123, 24.821]]}, "structure_relaxed_by_DFT": {"cell_angstrom": [[-3.871, 6.705, 0.0], [-7.742, 0.0, 0.0], [0.0, 0.0, 30.321]], "elements": ["N", "N", "N", "Si", "Si", "Si", "N", "N", "Si", "Si", "Si", "N", "N", "N", "N", "N", "N", "Si", "Si", "Si", "N", "N", "Si", "Si", "Si", "N", "N", "N", "N", "N", "N", "Si", "Si", "Si", "N", "N", "Si", "Si", "Si", "N", "N", "N", "N", "N", "N", "Si", "Si", "Si", "N", "N", "Si", "Si", "Si", "N", "N", "N", "Ag", "Ag", "Ag", "Ag", "Ag", "Ag", "Ag", "Ag", "Ag", "Ag", "Ag", "Ag", "Ag", "Ag", "Ag", "Ag", "Ag", "Ag", "Ag", "Ag", "Ag", "Ag", "Ag", "Ag", "Ag", "Ag", "Ag", "Ag"], "positions_angstrom": [[-5.569, 2.568, 6.002], [-2.764, 0.285, 5.84], [-2.72, 3.748, 5.825], [-1.308, 0.948, 6.092], [-4.232, 3.606, 6.315], [-6.131, 0.968, 6.135], [-7.563, 0.58, 5.5], [-7.802, 4.51, 6.773], [-9.345, 3.77, 7.065], [-7.491, 6.225, 7.026], [-6.5, 3.534, 7.199], [-5.12, 4.563, 7.389], [-8.894, 2.123, 7.353], [-5.298, 0.027, 7.271], [-6.613, 2.628, 8.675], [-9.908, 4.387, 8.635], [-6.737, 6.373, 8.647], [-8.056, 1.694, 8.775], [-9.969, 6.11, 8.722], [-5.188, 5.599, 8.76], [-11.6, 6.704, 8.706], [-3.873, 2.236, 9.574], [-3.649, 0.549, 9.915], [-2.522, 3.27, 9.915], [-5.442, 2.886, 9.915], [-1.242, 2.114, 10.137], [-5.29, 0.019, 10.137], [-5.081, 4.572, 10.137], [-6.082, 2.297, 11.386], [-2.862, 0.307, 11.457], [-2.725, 4.08, 11.468], [-1.344, 1.134, 11.584], [-4.2, 4.995, 11.582], [-6.132, 0.574, 11.543], [-0.026, 0.002, 11.602], [-7.757, 4.458, 12.383], [-9.325, 3.839, 12.766], [-7.541, 6.139, 12.725], [-6.427, 3.408, 12.648], [-5.122, 4.525, 12.955], [-9.023, 2.127, 12.99], [-9.183, 6.679, 12.91], [-6.568, 2.384, 14.021], [-9.821, 4.531, 14.326], [-6.727, 6.32, 14.271], [-8.09, 1.632, 14.394], [-10.002, 6.259, 14.4], [-5.248, 5.381, 14.483], [-3.959, 6.599, 14.566], [-3.58, 2.296, 15.117], [-3.542, 0.592, 15.516], [-2.288, 3.362, 15.597], [-5.29, 2.523, 15.15], [-0.98, 2.282, 15.825], [-5.317, 0.618, 15.545], [-5.41, 4.179, 15.711], [-9.064, 7.166, 17.833], [-6.813, 5.26, 17.439], [-8.419, 10.162, 17.78], [-6.251, 7.976, 17.722], [-11.749, 6.257, 17.706], [-13.506, 11.073, 17.826], [-11.273, 9.138, 17.679], [-9.624, 8.836, 20.002], [-7.389, 6.844, 20.028], [-5.2, 4.995, 20.042], [-6.84, 9.698, 20.049], [-12.354, 7.848, 20.036], [-10.178, 5.932, 20.094], [-11.794, 10.734, 20.012], [-10.159, 10.407, 22.348], [-7.947, 8.491, 22.348], [-5.735, 6.575, 22.348], [-3.523, 4.66, 22.348], [-12.924, 9.449, 22.348], [-10.712, 7.533, 22.348], [-8.5, 5.618, 22.348], [-9.053, 7.214, 24.7], [-6.841, 5.298, 24.7], [-8.5, 10.088, 24.7], [-6.288, 8.172, 24.7], [-11.818, 6.256, 24.7], [-13.477, 11.045, 24.7], [-11.265, 9.13, 24.7]]}, "notes_on_the_results": {"warnings": ["The ceramic's top, from which the height is taken, is at its highest N, and 0.25 Å above the bare face's. Of the atoms in its outer 1 Å, 3 of 5 N have risen by 0.14 to 1.10 Å and 3 of 3 Si have risen by 0.15 to 0.60 Å. The rest have kept their heights within 0.1 Å.", "Relaxed from where they part, the two sides would give 1.42 J/m². The work to part is less, since a side lies lower when it's relaxed as it was first made."]}, "run_times": ["search of a film's placings with PET-MAD (84 atoms): 95 s on 16 vCPUs (AMD EPYC).", "r²SCAN+rVV10 relaxation of a slab, 5 runs (28 to 84 atoms): 54 to 436 s each on 16 vCPUs (AMD EPYC, Intel Xeon).", "r²SCAN+rVV10 levels of a slab (84 atoms): 62 s on 16 vCPUs (AMD EPYC)."]}